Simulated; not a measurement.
{"formula": "BaP2O6", "space_group": "P2_1/c", "property": "spin–orbit splittings at the band edges", "method": {"name": "r²SCAN with spin–orbit coupling", "program": "dft", "known_error": "In our tests on 11 semiconductors with no atom heavier than tellurium, r²SCAN's split-off energies were typically 5% under the measured ones (in Carrier and Wei, arXiv:cond-mat/0403409), while its gaps are usually too narrow, and its spin splittings have had only one test against measurement (Sakano et al., arXiv:1205.3005)."}, "notes": ["The bands, and so the gap, were made self-consistent with spin–orbit coupling, with no atom moved.", "The crystal has an inversion, which with time reversal keeps every level twofold, so no band's spins are split.", "The remaining notes are on the crystal's structure and ground state.", "The gap in r²SCAN is typically 20 to 30% too narrow, by our tests."], "structure": {"cell": {"a": 7.539, "b": 6.932, "c": 11.783, "beta": 124.72}, "sites": [["Ba", "4e", 0.1805, 0.0967, 0.3236], ["P", "4e", 0.2069, 0.7045, 0.5781], ["P", "4e", 0.4565, 0.6068, 0.3363], ["O", "4e", 0.0648, 0.6836, 0.6281], ["O", "4e", 0.1134, 0.7255, 0.9357], ["O", "4e", 0.2901, 0.0302, 0.8174], ["O", "4e", 0.3171, 0.0029, 0.1021], ["O", "4e", 0.4069, 0.6591, 0.1849], ["O", "4e", 0.4985, 0.7087, 0.9128]], "relaxed_in": "r²SCAN", "starting_structure": "a measured one from the Crystallography Open Database"}, "values": {"r²SCAN_gap_without_the_coupling_eV": 6.39, "r²SCAN_gap_with_the_coupling_eV": 6.39, "valence_top_at": "Γ", "conduction_bottom_at": "Γ", "valence_spin_splitting_meV": 0, "valence_spin_splitting_coefficient_α_eV_Å": 0, "conduction_spin_splitting_meV": 0, "conduction_spin_splitting_coefficient_α_eV_Å": 0}, "ground_state": {"method": "r²SCAN", "program": "dft", "energy_above_hull_meV_per_atom": 0, "magnetic_order": "none"}, "notes_on_the_results": {"notes": ["Without the coupling, neither edge is a threefold level that lies clear of the other bands, so no split-off energy is given."]}, "run_times": {"this_property": ["r²SCAN+SOC single point with band energies (36 atoms, 24 k-points, with a search for the band edges over many further k-points): 37 s on 16 vCPUs (AMD EPYC)."]}}